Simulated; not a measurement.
{"formula": "BaAl(BO3)F2", "space_group": "P-62c", "property": "Seebeck coefficient against doping and temperature", "of": {"carriers": "holes"}, "method": {"name": "Boltzmann equation at a constant relaxation time, on r²SCAN's bands with spin–orbit coupling", "program": "The DFT code and BoltzTraP2 26.3.1", "known_error": "In our only tests with gaps over 1 eV in r²SCAN, on three oxides and TiCoSb, whose gaps reach 2.2 eV, it fell short of all 14 measured coefficients, typically by a third. Our checks add no k-points between the lines that a note describes, so a value can occasionally be off by several times what they show, above all where many bands cross near an edge, as in a supercell."}, "notes": ["Each mass is that of one parabolic band with as many holes and the same conductivity or Seebeck coefficient.", "The values without an axis are for grains of all orientations side by side.", "While one sign of carrier conducts, the coefficient depends on how the relaxation time changes with energy, and not on its length. The second set of values has scattering in proportion to the density of states, which in doped crystals missed measurements by more, nearly always falling short, and sometimes had the wrong sign.", "Doping only moves the Fermi level in the static crystal's bands, which is crude at 10²¹ per cm³. Phonon drag and polarons are left out, and whether the crystal can be so doped or so heated isn't calculated.", "The remaining notes are on the crystal's structure and ground state.", "The gap in r²SCAN is typically 20 to 30% too narrow, by our tests."], "caution": "Some of these results are doubtful; see the notes after them.", "values": {"net_doping_per_cm3": [1e+18, 1e+19, 1e+20, 1e+21], "seebeck_coefficient_microvolt_per_K": {"300 K": [810, 612, 413, 212], "600 K": [848, 649, 451, 250], "900 K": [874, 676, 477, 278]}, "seebeck_coefficient_with_scattering_by_density_of_states_microvolt_per_K": {"300 K": [807, 609, 411, 212], "600 K": [844, 645, 446, 246], "900 K": [866, 668, 469, 269]}, "seebeck_coefficient_by_axis_microvolt_per_K": {"a": {"300 K": [808, 609, 411, 210], "600 K": [840, 642, 443, 242], "900 K": [861, 662, 464, 264]}, "c": {"300 K": [845, 647, 448, 247], "600 K": [925, 727, 529, 331], "900 K": [963, 765, 566, 368]}}, "conductivity_over_relaxation_time_1e18_per_ohm_m_s": {"300 K": [0.0051, 0.051, 0.51, 5.0], "600 K": [0.004, 0.04, 0.4, 3.9], "900 K": [0.0031, 0.031, 0.31, 3.0]}, "conductivity_over_relaxation_time_by_axis_1e18_per_ohm_m_s": {"a": {"300 K": [0.0072, 0.072, 0.72, 7.0], "600 K": [0.0055, 0.055, 0.55, 5.3], "900 K": [0.0041, 0.041, 0.41, 3.9]}, "c": {"300 K": [0.00084, 0.0084, 0.084, 0.87], "600 K": [0.001, 0.01, 0.1, 1.0], "900 K": [0.0012, 0.012, 0.12, 1.2]}}, "fermi_level_below_the_valence_band_top_eV": {"300 K": [-0.19, -0.13, -0.07, 0.0], "600 K": [-0.42, -0.3, -0.18, -0.06], "900 K": [-0.67, -0.49, -0.31, -0.13]}, "conductivity_mass_in_electron_masses": {"300 K": [5.5, 5.5, 5.5, 5.7], "600 K": [7.0, 7.0, 7.0, 7.3], "900 K": [9.0, 9.0, 9.0, 9.3]}, "seebeck_mass_in_electron_masses": {"300 K": [12, 12, 12, 11], "600 K": [7.8, 7.8, 7.7, 7.3], "900 K": [6.3, 6.3, 6.3, 6.1]}, "highest_power_factor_over_relaxation_time_1e10_W_per_m_K2_s": {"300 K": 22, "600 K": 24, "900 K": 23}, "doping_at_that_power_factor_per_cm3": {"300 K": 1e+21, "600 K": 1e+21, "900 K": 1e+21}, "seebeck_coefficient_at_that_power_factor_microvolt_per_K": {"300 K": 212, "600 K": 250, "900 K": 278}, "gap_of_these_bands_eV": 7.2}, "structure": {"cell": {"a": 4.887, "c": 9.373}, "sites": [["Ba", "2a", 0, 0, 0], ["Al", "2c", "1/3", "2/3", 0.25], ["B", "2d", "2/3", "1/3", 0.25], ["O", "6h", 0.3829, 0.0555, 0.25], ["F", "4f", "1/3", "2/3", 0.0538]], "relaxed_in": "r²SCAN", "starting_structure": "a measured one from the Crystallography Open Database"}, "ground_state": {"method": "r²SCAN", "program": "dft", "energy_above_hull_meV_per_atom": 0, "magnetic_order": "none"}, "notes_on_the_results": {"notes": ["The holes are so heavy that they may hop rather than move in bands, which the calculation assumes.", "The bands have a gap of 7.20 eV, against a gap of 7.20 eV without spin–orbit coupling.", "Within 0.3 eV of their top, the valence bands have maxima at H (2 valleys, shared by 3 bands of one spin), at K (2 valleys, with one spin, 0.01 eV lower), at Γ (one valley, 0.14 eV lower), at Γ (one valley, 0.17 eV lower) and further off at other points. Valleys with a barrier of under 15 meV between them count as one. Where the coupling parts the spins, a valley that is named for a point may lie beside it. Where two bands cross, the interpolation can make the crossing look like a valley.", "The sums count the calculated bands' states within 1.2 eV of the band edges, with BoltzTraP2's limit on the Fermi function's argument (fd._FD_XMAX) set to 60. For the second set, our script finds the mean squared velocity at each energy in bins of 0.005 meV, on up to eight randomly shifted k-meshes.", "BoltzTraP2 interpolated the bands from 216 k-points that symmetry leaves distinct, and misses further points near the edges by about 1 meV. The crystal's lattice planes lie up to 9.4 Å apart, so each k-point near a band edge was put on a line of 16 across the zone, at right angles to those planes. As a check, the sums were repeated with lines of half as many, and with a Fourier series that is smoother from one line to the next, each time with other random shifts. That changes the given tables of Seebeck coefficients and conductivities by 5% or less, with a coefficient's size taken as at least 86 μV/K and at most 500.", "The highest power factor is sought among the dopings of 10¹⁷ to 10²¹ per cm³ that give the coefficient the carriers' own sign, and leave the Fermi level within 0.5 eV of the gap. At 300, 600 and 900 K it is still rising at one of those limits.", "The remaining notes are on the crystal's structure and ground state.", "The crystal's relaxation began in space group P-6 with 16 atoms in the primitive cell, and ended within 0.03 Å of the higher symmetry of space group P-62c."]}, "run_times": {"this_property": ["r²SCAN+SOC single point with band energies, 4 runs (16 atoms, 75 k-points): from 9 s (bands at 3 k-points) to 2.2 min (bands at 150 k-points) on 16 vCPUs, summing to 3.5 min.", "BoltzTraP2, band interpolation and Boltzmann transport, 3 runs (16 atoms, 28 bands): from 39 s (216 irreducible k-points) to 46 s (128 irreducible k-points) on 4 vCPUs (AMD EPYC), summing to 2.1 min.", "BoltzTraP2, band interpolation and search for valleys (16 atoms, 28 bands, 72 irreducible k-points): 3 s on 4 vCPUs (AMD EPYC).", "Together these used 65 vCPU-minutes."]}}